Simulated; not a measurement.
{"formula": "Fe6AlGe", "space_group": "P4/mmm", "property": "plasma frequency and Fermi velocity", "method": {"name": "r²SCAN", "program": "The DFT code and BoltzTraP2 26.3.1", "known_error": "In our tests on 28 metals, its plasma frequencies missed the measured ones by 13% in the median and were mostly too high, most of all in the magnets Fe and FeSn, at 1.7 and 2.6 times the measured."}, "notes": ["BoltzTraP2 interpolated the bands from 495 irreducible k-points. The sums over the Fermi surface are at 300 K, without spin–orbit coupling. The plasma frequency is Drude's, unscreened. All electrons are taken to have one mean free path λ, which isn't calculated. Correlations that make electrons heavier are left out.", "These are the figures of the magnetic order that is given, and can change much with that order.", "The remaining notes are on the crystal's structure and ground state.", "r²SCAN puts the magnetic metals Cr, Fe and Co too low in energy beside many of their compounds, so one that has been made can seem unstable, most of all where that element is among its competing phases.", "r²SCAN can give a metal moments that are too large, or that the real one lacks, and can choose the wrong order."], "caution": "The crystal's structure or ground state is in some doubt; see the notes after the results.", "structure": {"cell": {"a": 3.858, "c": 6.522}, "sites": [["Fe", "1a", 0, 0, 0], ["Fe", "1d", 0.5, 0.5, 0.5], ["Fe", "4i", 0, 0.5, 0.2494], ["Al", "1b", 0, 0, 0.5], ["Ge", "1c", 0.5, 0.5, 0]], "relaxed_in": "r²SCAN", "starting_structure": "a calculated one from the Open Quantum Materials Database"}, "values": {"plasma_frequency_eV": 5.64, "rms_fermi_velocity_1e5_m_per_s": 5.34, "resistivity_times_mean_free_path_1e-16_ohm_m2": 10.0, "lowest_plasma_frequency_eV": 5.41, "highest_plasma_frequency_eV": 5.75, "resistivity_times_mean_free_path_along_best_axis_1e-16_ohm_m2": 9.11, "resistivity_times_mean_free_path_along_worst_axis_1e-16_ohm_m2": 12.6, "spin_polarisation_of_current_percent": 69}, "ground_state": {"method": "r²SCAN", "program": "dft", "energy_above_hull_meV_per_atom": 32, "magnetic_order": "ferromagnetic"}, "notes_on_the_results": {"notes": ["The plasma frequency is 5.75 eV in the ab plane and 5.41 along c, with a root mean square of 5.64.", "The resistivity times λ is 9.11 × 10⁻¹⁶ Ω m² in the ab plane and 12.6 along c, with a harmonic mean of 10.0.", "The mean plasma frequency is 5.18 eV for the majority spin and 2.22 eV for the minority spin, which add in squares. In these sums the two spins have 0.18 and 0.34 states per eV and atom, with root-mean-square velocities of 8.41 and 2.59 × 10⁵ m/s. With one relaxation time, the current's spin polarisation is 69%, in favour of the majority spin.", "The remaining notes are on the crystal's structure and ground state.", "Another structure of this formula, one built by analogy with a form of Ni₆AlGe, in space group P4/mmm too but with its atoms arranged differently, lies 27 meV per atom below the crystal."]}, "run_times": {"this_property": ["r²SCAN single point with band energies, 5 runs (8 atoms, 968 k-points, spin-polarised): from 10 s (bands at 84 k-points) to 19 s (bands at 495 k-points) on 16 vCPUs, summing to 84 s.", "BoltzTraP2, band interpolation and Boltzmann transport, 3 runs (8 atoms): from 20 s (12 bands, 84 irreducible k-points) to 25 s (12 bands, 495 irreducible k-points) on 4 vCPUs (AMD EPYC), summing to 67 s.", "Together these used 27 vCPU-minutes."]}}